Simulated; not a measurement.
{"formula": "C10H10Br2Cl4CuN2", "space_group": "C2/c", "property": "magnetic ground state among collinear orders", "method": {"name": "r²SCAN+rVV10", "program": "dft", "known_error": "On insulators without a U in our tests, it told rightly whether a magnet has a net moment or is an antiferromagnet in 124 of 135, missed measured ordered moments by 0.4 μB on average, and gave an order to 9 of 22 that really have none. Its competing phases and elements may have used any of our builds. Put on one zero, their energies agreed within 0.13 meV per atom in nine of ten, but about one magnetic run in fifty ended in another state."}, "notes": ["The moments are spins alone, and a site's is that within a sphere whose radius is about 0.4 of its atom's shortest bond.", "A label such as Cl1 counts that element's sites, in the structure's order.", "r²SCAN binds monovalent Cu in halides too weakly against divalent Cu and the metal, by 0.3 to 0.5 eV for each Cu atom in our tests against measurement. So it makes the real CuCl, CuBr and CuI unstable, and halides with less Cu too stable.", "This is the lowest state found from 15 collinear starts.", "Without a U, the gap in r²SCAN+rVV10 of a compound with moments on an open d shell can be several times too narrow."], "caution": "Some of these results are doubtful; see the notes after them.", "structure": {"cell": {"a": 13.722, "b": 9.601, "c": 12.387, "beta": 93.42}, "sites": [["N", "8f", 0.2187, 0.1137, 0.4175], ["H", "8f", 0.0257, 0.2565, 0.0051], ["H", "8f", 0.0552, 0.3527, 0.3354], ["H", "8f", 0.0559, 0.0679, 0.6041], ["H", "8f", 0.2179, 0.2521, 0.2904], ["H", "8f", 0.2145, 0.4253, 0.6058], ["Cu", "4e", 0, 0.6699, 0.25], ["C", "8f", 0.0437, 0.2152, 0.4722], ["C", "8f", 0.0881, 0.269, 0.383], ["C", "8f", 0.0884, 0.1092, 0.5335], ["C", "8f", 0.1766, 0.2158, 0.3569], ["C", "8f", 0.1773, 0.0594, 0.5035], ["Br", "8f", 0.2467, 0.0811, 0.0788], ["Cl", "8f", 0.0902, 0.4883, 0.6643], ["Cl", "8f", 0.1178, 0.1794, 0.8027]], "relaxed_in": "r²SCAN+rVV10", "starting_structure": "a measured one from the Crystallography Open Database"}, "values": {"magnetic_order": "ferromagnetic", "kind_of_order_is_decided_in_this_method": false, "net_moment_μB_per_formula_unit": 1.0, "magnetisation_T": 0.029, "site_moments_μB": {"Cu": 0.58, "Cl1": 0.06, "Cl2": 0.08}}, "ground_state": {"method": "r²SCAN+rVV10", "program": "dft", "energy_above_hull_meV_per_atom": 221}, "notes_on_the_results": {"notes": ["Its cell's c ends 10% shorter than in the measured structure from which it began. The calculation leaves out thermal and zero-point expansion.", "The magnetic order is undecided, since the lowest states are too close to rank with confidence. One of them has opposed spins and no net moment, and the values are for another. The spins lie 7.0 Å or more apart and hardly couple, so they would be paramagnetic at all but the lowest temperatures."]}}